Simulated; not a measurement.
{"formula": "Cd3ZnS4", "space_group": "P-43m", "property": "point defect", "of": {"defect": "Li on Cd's site"}, "method": {"name": "r²SCAN supercell at one k-point, searched from several starting structures in PBEsol, corrected for its size, and set against HSE06's band edges", "program": "VASP 6.6.1, with our DFT code for the band edges and the permittivity, and pydefect 0.10.1 for the correction", "known_error": "Twenty-four acceptors' levels were 0.26 eV from measured ones on average, and mostly too deep, and localised holes were up to 0.8 eV too deep; formation energies were 0.5 eV off for Schottky and Frenkel pairs, nearly all in halides, and a like calculation of neutral oxygen vacancies was 0.8 eV off."}, "notes": ["The remaining notes are on the crystal's structure and ground state.", "The gap in r²SCAN is typically 20 to 30% too narrow, by our tests."], "caution": "Some of these results are doubtful; see the notes after them.", "values": {"host_band_gap_eV": 2.33, "stable_charges": [1, 0, -1], "transition_levels": [{"charges": "+1/0", "above_valence_band_eV": 0.23, "below_conduction_band_eV": 2.1}, {"charges": "0/-1", "above_valence_band_eV": 0.31, "below_conduction_band_eV": 2.02, "kind": "hole localised at the defect"}], "formation_energy_with_fermi_level_at_valence_band_top_eV": {"+1": 0.96, "0": 1.19, "-1": 1.5}, "formation_energy_with_fermi_level_in_mid_gap_eV": 0.34, "growth_for_these_energies": {"favours_the_defect": "most", "chemical_potentials_from_elements_at_0_K_eV": {"Li": -2.27, "Cd": -1.62}, "in_equilibrium_with": ["the phases into which the crystal would decompose, in its place", "elemental S", "solid CdS from the Materials Project", "solid Li₂S from the Materials Project"]}, "unpaired_electrons": {"+1": 0, "0": 1, "-1": 0}, "capture_of_a_carrier": {"charge_before": 0, "captures": "electron", "zero_phonon_line_eV": 2.02, "relaxation_energy_eV": 0.62, "mean_phonon_energy_meV": 22, "huang_rhys_factor": 27.5, "classical_barrier_to_nonradiative_capture_eV": 0.8, "emission_peak_if_radiative_eV": 1.4, "emission_width_at_300_K_eV": 0.43}}, "structure": {"cell": {"a": 5.753}, "sites": [["Cd", "3c", 0, 0.5, 0.5], ["Zn", "1a", 0, 0, 0], ["S", "4e", 0.2365, 0.2365, 0.2365]], "relaxed_in": "r²SCAN", "starting_structure": "a calculated one from the Materials Project"}, "ground_state": {"method": "r²SCAN", "program": "our DFT code", "energy_above_hull_meV_per_atom": 13, "magnetic_order": "none"}, "notes_on_the_results": {"notes": ["Charges from +3 to −1 were calculated, in a supercell of 48 atoms whose images lie 10.0 Å apart. There, at one mean-value k-point, away from Γ, VASP relaxed 15 defect structures with PBEsol, and then, with r²SCAN, the best at each charge that the defect held. A relaxation stops, often at its first step in the second functional, once it is predicted to gain under 4 meV more in the first or 8 meV in the second, and that gain is counted. One that runs out of steps may have up to 50 meV left. The size correction (after Kumagai and Oba) uses a static permittivity of 9.1.", "Aligned by the mean electrostatic potential, HSE06's valence-band top lies 0.40 eV below r²SCAN's, and its conduction-band bottom 0.20 eV above r²SCAN's, whose gap is 1.73 eV with the supercell's settings. Unless it is said below, a deep level stays put while those edges move, so its depth changes by that edge's shift.", "At the level (0/−1) the hole is localised on a single S (one with 2 Cd, 1 Li and 1 Zn neighbours). Its energy is taken from the orbital that it empties, in the distorted cell with that orbital filled, since r²SCAN would spread it out, and moves with the valence-band top from r²SCAN to HSE06.", "At a charge of −1, it has 4 S at 2.45 Å, where Cd had 4 S at 2.54 Å. At a charge of +1, it has 4 S at 2.32 to 2.44 Å, where Cd had 4 S at 2.54 Å, and lies 0.4 Å off the site, and 2 S atoms have moved 1.0 Å off their sites, and two S have formed a bond of 2.12 Å. At a charge of 0 the defect has the localised hole. 63% of its orbital is on one S. The S's bond to Zn, of 2.32 Å, lengthens by 0.07 Å, its bond to Li, of 2.45 Å, lengthens by 0.59 Å, and its 2 bonds to Cd, of 2.51 Å, lengthen by 0.08 Å. The S moves 0.36 Å relative to those neighbours.", "These energies put the crystal 13 meV per atom above its competing phases of other formulas, which is within the functional's error, so it is taken as level with them, which narrows the chemical potentials' range or fixes them.", "At a charge of 0 the defect can capture an electron from the conduction-band bottom, which frees 2.02 eV. The atoms then move, by 3.8 amu^½ Å in mass-weighted distance, and give 0.62 eV to phonons, so the emission peaks at 1.40 eV. Of that relaxation, 0.14 eV is the correction for the cell's size, mostly for the ions' polarisation beyond it. The motion and its forces are only those within the cell. By the forces that set off that motion, the phonons' mean energy is 22 meV, and so the Huang–Rhys factor is 28. That makes the band 0.28 eV wide at half its height in the cold, and 0.43 eV at 300 K. The two states' parabolas cross 0.80 eV up, which is the classical barrier to capture without light. Any error in HSE06's gap passes into these energies. Stiff modes rule the phonons' mean energy, so the Huang–Rhys factor is a lower bound. In our tests in GaN, this method's emission peaks were 0.15 to 0.9 eV too low.", "With the Fermi level less than 0.83 eV below the conduction-band bottom its energy is below zero, so it would form until it had pushed the Fermi level back.", "The charge 0 is stable by only 0.04 eV, which is within this method's error, so it may not be stable at all. This Li has no valence electron left to give once the defect's charge is −1, so at +1 the further holes are on the host's atoms. Only the nearest neighbours are listed, so longer bonds may be left out."]}, "run_times": {"this_property": ["Our DFT code, r²SCAN single point (8 atoms, 54 k-points): 11 s on 4 vCPUs (Intel Xeon).", "Our DFT code, HSE06 single point (8 atoms, 54 k-points): 15 s on 16 vCPUs (AMD EPYC).", "Our DFT code, r²SCAN single point with band energies (8 atoms, 5×5×5 k-mesh, bands at 4 k-points): 6 s on 4 vCPUs (AMD EPYC).", "Our DFT code, r²SCAN DFPT Γ-point phonons, permittivity and Born charges with their ground state (8 atoms, 5×5×5 k-mesh, further k-points of its own for the field's response): 21 s on 16 vCPUs (AMD EPYC).", "pydefect, finite-size charge corrections, 22 runs: 2 to 3 s each on 4 vCPUs, summing to 48 s.", "Its runs, timed or not, include those on the perfect crystal, and any on an element, but not those behind its hull of competing phases."]}}